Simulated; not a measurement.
{"reaction": "[Y(H₂O)₈]³⁺ + F⁻ ⇌ [YF(H₂O)₇]²⁺ + H₂O", "what": "Binding of F⁻, to give Y(III) with 1 × fluoride, at a net charge of +2", "ligand": {"name": "fluoride", "as_a_neutral_molecule": "HF", "SMILES_without_its_movable_protons,_and_with_its_donors_numbered": "[F-:1]"}, "about": "An equilibrium in water at 25 °C and infinite dilution, of the sort that decides what wet etches, cleans and polishes dissolve and keep in solution. A complex here has one central atom, and is given in its lowest form found, with whatever number of bound waters that has. Ions and ligands are crossed to fill series, so many of these species would really precipitate, polymerise or react further, or form too slowly to be seen, and none of that is considered.", "series": ["Binding of F⁻, to give M(III) with 1 × fluoride, at a net charge of +2", "Binding of L, with a charge of −1, to give Y(III) with 1 × L, at a net charge of +2", "Binding of F⁻, to give Y(III) with n × fluoride, at a net charge of +3 − n"], "method": {"solvent": "There are two models of the water, both inside a continuum. The fuller one gives each solute 12 explicit outer waters, beyond any that are bound to its centre. The other has no outer waters. The continuum has no hydrogen bonds, and hydrates small or highly charged ions too weakly, so without outer waters a reaction that neutralises charge is often too favourable by many powers of ten.", "structures": "The learned potential OrbMol-v2, with a cheap continuum and corrections from DFT, searched the number of bound waters, the donors, the protons' places, the shape and the conformation. The lowest forms were then relaxed in B3LYP-D4 by PySCF, in C-PCM water with SMD's radii, with def2-SVP on H to F, def2-TZVP on heavier atoms (less the main groups' f functions), and diffuse functions on N, chalcogens and halogens. They were ranked by their free energy in ωB97M-V, the main method, less 8 kJ/mol for each bound water, which is our estimate of its gain from outer waters. The lowest was given outer waters, as were any close second and any likely form with one or two more bound waters, which may last only among outer ones. The lowest of those was then taken, by that method and the potential's vibrations, or by DFT's own where those were in doubt. It's used in every method. The model with no outer waters uses the form from which that cluster was begun, which needn't be its own lowest. Except under its clusters, a species is described below as it is with no outer waters.", "outer_waters": "The learned potential searched about 250 arrangements of the outer waters on that form, and B3LYP-D4 relaxed the whole of the likeliest cluster in which the solute keeps its protons and ligands. Its vibrations are from one-sided differences of DFT's forces, less the potential's estimate of their anharmonic error. A solute X has the chemical potential of X(H₂O)₁₂, less that of (H₂O)₁₂ at a twelfth of the liquid's concentration. One minimum so stands for the liquid's many arrangements. Bound waters may come off as it relaxes, which leaves more than 12 outer ones, and those further ones are subtracted at water's own chemical potential. The solute's conformation isn't searched again among the waters, so it may keep an inner hydrogen bond that they would really open. A free ligand, or an ion with only water's ligands, usually has the mean of two or three independent searches. Any CCSD(T) value with outer waters is ωB97M-V's, plus what CCSD(T) changes in the reaction without them, in which each proton is for this counted as H₃O⁺ less H₂O. There is none if a species has another form among the waters.", "free_energies": "All methods share the terms for nuclear motion: a rigid rotor with B3LYP-D4's unscaled harmonic vibrations, from differences of its forces, with Grimme's free-rotor entropy for modes under about 100 cm⁻¹. Small imaginary wavenumbers, which waters' nearly free turns often give, count as real. The terms include the spin's multiplicity and the symmetry number, which for a complex and its clusters is that of its donors on the nearest ideal polyhedron, halved if it's chiral and its ligand isn't. A linear complex has the whole molecule's, if that is larger. Other forms, conformers and orbital degeneracy aren't counted. Solutes are at 1 mol/L, and water is the pure liquid.", "energies": "Final energies are single points by PySCF, in the def2-TZVPD basis with density fitting, in SMD's continuum of water at 25 °C, with SMD18's radii for Br and I and at least 2 Å for each metal. Elements past Kr have def2's scalar-relativistic core potentials, and there is no other relativity, no spin–orbit coupling and no counterpoise correction. The second continuum is C-PCM, with 1.2 times the van der Waals radii (1.32 Å for H, and at least 2.4 Å for metals) and no surface tensions. The values in a vacuum are on the same structures. There most ions with two or more negative charges don't bind their last electrons, which only the basis holds in. CCSD(T) is a composite estimate of its basis limit in a vacuum, with ωB97M-V's solvation energy added: Hartree–Fock in quadruple zeta, MP2's correlation extrapolated from triple and quadruple zeta (both by PySCF), and Psi4's DLPNO-CCSD(T) less its local MP2 in triple zeta, with its normal cut-offs, but for a tight one on pairs and looser ones on triples. The bases are jun-cc-pV(n+d)Z for H, B to F and Al to Cl, cc-pwCVnZ for the d block, and aug-cc-pwCVnZ less its highest diffuse shell for the heavier p block, with core potentials from Cu on. The d block's outer cores and the heavier p block's d shells are correlated, and other cores are frozen. On 14 small reactions of ours, the local approximation was 0.014 eV (0.6% of their mean size) from canonical CCSD(T) on average, and at most 0.04 eV (3%), and bound every complex a little too weakly.", "water": "With outer waters, a water molecule's chemical potential is the step from (H₂O)₁₂ to (H₂O)₁₃, by the means of about 16 searches of each. Without them, it's that of one molecule in the continuum, at 55.34 mol/L.", "properties": "Charges, spins and Wiberg's bond orders are of ωB97M-V's orbitals in SMD, in intrinsic atomic orbitals that are built on the free atoms' Hartree–Fock orbitals. The frontier levels are that calculation's too, where the lowest empty one is often a diffuse state, and the dipole is about the centre of mass.", "tests": "Of 464 species that were searched again with twice the starts, 13 came out over 14 kJ/mol lower with outer waters, which is 2.5 powers of ten in a constant, and 13 as much higher. The largest fall was 25 kJ/mol. Of 925 searches of outer waters on ions that had several, 1 ended over 25 kJ/mol above their middle one, or the lower of two. Such a stray is left out, but wouldn't be noticed in a complex with a ligand, which nearly always has only one. In 189 reactions with no outer waters, ωB97M-V/def2-QZVPPD was 2.9 kJ/mol from the main method on average (4.2% of their free energies' mean size). In 189 reactions with no outer waters, ωB97M-V by Psi4 was 0.9 kJ/mol from the main method on average (1.3% of their free energies' mean size).", "runs": "The runs below include those on rival forms, whose warnings needn't apply to the forms that are used."}, "results": [{"model": "with 12 outer waters", "equation": "[Y(H₂O)₈]³⁺ + F⁻ ⇌ [YF(H₂O)₇]²⁺ + H₂O", "known_error": "Against 553 binding constants that were measured, or follow from measured constants, ωB97M-V's values with 12 outer waters were 2.5 powers of ten off on average (50% of their mean size), with a mean error of +1.8. The other methods' average misses were: PBE0-D3(BJ) 3.3, r²SCAN-D4 2.9, CCSD(T) 2.5 (on 131). Between like-charged cases that differ only in the ion or the ligand, the 2741 changes were off by 67% of their measured mean size, and 92% of the 1754 of a power of ten or more had the right sign. Within one oxidation state, the 2708 changes were off by 67% of their measured mean size, and 92% of the 1736 of a power of ten or more had the right sign. The check of ωB97M-V, whose marks were 2 powers of ten, 50% and 85%, was missed. For the 270 with a ligand that we class, like this one, as binding by one donor, the mean error was +0.3, with a standard deviation of 1.9. For the 51 with this case's charges, the mean error was +0.3, with a standard deviation of 2.1. For the 5 with this ion, the mean error was +0.7, with a standard deviation of 1.1. For the 44 with this ligand, the mean error was +0.1, with a standard deviation of 1.5.", "scatter": "Independent searches of one solute's outer waters scatter by about 6 kJ/mol, which here is a standard deviation of about 1.4 in the value.", "log₁₀ K of binding": {"ωB97M-V": 4.5, "PBE0-D3(BJ)": 4.3, "r²SCAN-D4": 4.6, "CCSD(T)": 6.5}, "agreement": "The 4 methods agree in sign, and span 2.2, or 49% of ωB97M-V's value. They share the structures and the model of the water, whose errors aren't in that spread."}, {"model": "with no outer waters", "equation": "[Y(H₂O)₈]³⁺ + F⁻ ⇌ [YF(H₂O)₇]²⁺ + H₂O", "known_error": "Against 553 binding constants that were measured, or follow from measured constants, ωB97M-V's values with no outer waters were 9.3 powers of ten off on average (185% of their mean size), with a mean error of +9.3. The other methods' average misses were: PBE0-D3(BJ) 10.0, r²SCAN-D4 10.1, LC-ωPBE-D3(BJ) 10.4, CCSD(T) 9.1 (on 188). Between like-charged cases that differ only in the ion or the ligand, the 2741 changes were off by 121% of their measured mean size, and 93% of the 1754 of a power of ten or more had the right sign. Within one oxidation state, the 2708 changes were off by 120% of their measured mean size, and 93% of the 1736 of a power of ten or more had the right sign. The check of ωB97M-V, whose marks were 2 powers of ten, 50% and 85%, was missed. For the 270 with a ligand that we class, like this one, as binding by one donor, the mean error was +6.9, with a standard deviation of 5.1. For the 51 with this case's charges, the mean error was +10.5, with a standard deviation of 5.4. For the 5 with this ion, the mean error was +8.9, with a standard deviation of 4.3. For the 44 with this ligand, the mean error was +14.4, with a standard deviation of 3.7.", "log₁₀ K of binding": {"ωB97M-V": 18.3, "PBE0-D3(BJ)": 18.4, "r²SCAN-D4": 19.7, "LC-ωPBE-D3(BJ)": 17.4, "CCSD(T)": 20.3}, "agreement": "The 5 methods agree in sign, and span 2.9, or 16% of ωB97M-V's value. They share the structures and the model of the water, whose errors aren't in that spread.", "in_another_continuum": {"ωB97M-V in C-PCM": 23.3}}], "free_energy's_parts_kJ_per_mol": {"ωB97M-V energy in a vacuum": -1328.2, "ωB97M-V SMD solvation": 1229.6, "B3LYP-D4 nuclear motion, with spin and symmetry": -5.9, "total with no outer waters": -104.5, "ωB97M-V change to the model with outer waters": 79.0, "total with 12 outer waters": -25.5}, "species": [{"species": "[Y(H₂O)₈]³⁺", "spin": "singlet", "coordination_number": 8, "shape": "square antiprismatic", "bonds_to_the_centre": [{"donor": "H₂O", "B3LYP-D4_lengths_Å": [2.389, 2.391, 2.397, 2.399, 2.399, 2.401, 2.405, 2.406], "ωB97M-V_bond_orders": [0.32, 0.32, 0.32, 0.32, 0.32, 0.32, 0.31, 0.31]}], "ωB97M-V_charges_e": {"Y": 1.52, "H₂O, on average": 0.18}, "most_positive_proton": {"on": "O", "ωB97M-V_charge_e": 0.436, "B3LYP-D4_bond_length_Å": 0.971}, "ωB97M-V_levels_eV": {"highest filled": -12.444, "lowest empty": 0.208}, "ωB97M-V_dipole_D": 4.04, "ωB97M-V_SMD_solvation_energy_kJ_per_mol": -1834.4, "CCSD_T1_diagnostic": 0.0097, "B3LYP-D4_zero_point_energy_kJ_per_mol": 503.0, "symmetry_number": 8, "searched": {"relaxations by the learned potential": 264, "constitutions ranked by DFT": 12, "forms that DFT began to relax": 6}, "other_forms": [{"form": "[Y(H₂O)₉]³⁺", "spin": "singlet", "shape": "tricapped trigonal prismatic", "donors": {"H₂O": 9}, "free_energy_above_it_with_no_outer_waters_kJ_per_mol": {"ωB97M-V": 13.3, "PBE0-D3(BJ)": 19.5, "r²SCAN-D4": 11.7, "LC-ωPBE-D3(BJ)": 20.9}}], "forms_compared_with_outer_waters": {"about": "Each is from its own search, and as DFT left it. Their free energies are by ωB97M-V and the learned potential's vibrations, and are unsure by about 10 kJ/mol. ", "forms": [{"form": "[Y(H₂O)₈]³⁺", "spin": "singlet", "shape": "square antiprismatic", "donors": {"H₂O": 8}, "free_energy_kJ_per_mol": 0}, {"form": "[Y(H₂O)₉]³⁺", "spin": "singlet", "shape": "tricapped trigonal prismatic", "donors": {"H₂O": 9}, "free_energy_kJ_per_mol": 8}]}, "its_clusters_with_outer_waters": [{"hydrogen_bonds_given_to_the_outer_waters": 13, "hydrogen_bonds_taken_from_them": 3, "ωB97M-V_charge_on_them_e": 0.74, "B3LYP-D4_bonds_to_the_centre_Å": {"H₂O": [2.378, 2.38, 2.394, 2.396, 2.405, 2.412, 2.413, 2.464]}, "ωB97M-V_chemical_potential_less_that_with_no_outer_waters_kJ_per_mol": -17.4}, {"hydrogen_bonds_given_to_the_outer_waters": 15, "hydrogen_bonds_taken_from_them": 4, "ωB97M-V_charge_on_them_e": 0.79, "B3LYP-D4_bonds_to_the_centre_Å": {"H₂O": [2.383, 2.395, 2.408, 2.412, 2.413, 2.431, 2.438, 2.44]}, "ωB97M-V_chemical_potential_less_that_with_no_outer_waters_kJ_per_mol": -18.0}]}, {"species": "F⁻", "spin": "singlet", "ωB97M-V_most_negative_donor's_charge_e": -1.0, "ωB97M-V_levels_eV": {"highest filled": -10.196, "lowest empty": 3.901}, "ωB97M-V_dipole_D": 0.0, "ωB97M-V_SMD_solvation_energy_kJ_per_mol": -358.7, "CCSD_T1_diagnostic": 0.0207, "B3LYP-D4_zero_point_energy_kJ_per_mol": 0.0, "symmetry_number": 1, "its_clusters_with_outer_waters": [{"hydrogen_bonds_given_to_the_outer_waters": 0, "hydrogen_bonds_taken_from_them": 5, "ωB97M-V_charge_on_them_e": -0.36, "ωB97M-V_chemical_potential_less_that_with_no_outer_waters_kJ_per_mol": -73.5}, {"hydrogen_bonds_given_to_the_outer_waters": 0, "hydrogen_bonds_taken_from_them": 4, "ωB97M-V_charge_on_them_e": -0.35, "ωB97M-V_chemical_potential_less_that_with_no_outer_waters_kJ_per_mol": -68.4}, {"hydrogen_bonds_given_to_the_outer_waters": 0, "hydrogen_bonds_taken_from_them": 4, "ωB97M-V_charge_on_them_e": -0.33, "ωB97M-V_chemical_potential_less_that_with_no_outer_waters_kJ_per_mol": -70.5}]}, {"species": "[YF(H₂O)₇]²⁺", "spin": "singlet", "coordination_number": 8, "shape": "dodecahedral", "bonds_to_the_centre": [{"donor": "F", "B3LYP-D4_lengths_Å": [2.106], "ωB97M-V_bond_orders": [0.6]}, {"donor": "H₂O", "B3LYP-D4_lengths_Å": [2.406, 2.408, 2.426, 2.445, 2.451, 2.454, 2.467], "ωB97M-V_bond_orders": [0.31, 0.31, 0.29, 0.29, 0.29, 0.28, 0.27]}], "ωB97M-V_charges_e": {"Y": 1.47, "F": -0.64, "H₂O, on average": 0.17}, "most_positive_proton": {"on": "O", "ωB97M-V_charge_e": 0.434, "B3LYP-D4_bond_length_Å": 0.97}, "ωB97M-V_levels_eV": {"highest filled": -12.078, "lowest empty": 0.326}, "ωB97M-V_dipole_D": 7.3, "ωB97M-V_SMD_solvation_energy_kJ_per_mol": -932.7, "CCSD_T1_diagnostic": 0.0111, "B3LYP-D4_zero_point_energy_kJ_per_mol": 443.3, "symmetry_number": 1, "searched": {"relaxations by the learned potential": 264, "constitutions ranked by DFT": 16, "forms that DFT began to relax": 6}, "other_forms": [{"form": "[YF(H₂O)₈]²⁺", "spin": "singlet", "shape": "capped square antiprismatic", "donors": {"F": 1, "H₂O": 8}, "free_energy_above_it_with_no_outer_waters_kJ_per_mol": {"ωB97M-V": 12.6, "PBE0-D3(BJ)": 17.9, "r²SCAN-D4": 10.6, "LC-ωPBE-D3(BJ)": 20.2}}, {"form": "[YF(H₂O)₆]²⁺", "spin": "singlet", "shape": "pentagonal bipyramidal", "donors": {"F": 1, "H₂O": 6}, "free_energy_above_it_with_no_outer_waters_kJ_per_mol": {"ωB97M-V": 14.8, "PBE0-D3(BJ)": 9.6, "r²SCAN-D4": 16.9, "LC-ωPBE-D3(BJ)": 8.1}}], "B3LYP-D4_harmonic_wavenumbers_cm⁻¹": "35i 35 41 47 72 86 94 106 114 115 137 142 146 149 152 158 163 168 179 190 226 228 228 245 250 258 268 280 291 296 303 319 325 348 432 449 456 462 466 475 500 537 1556 1557 1558 1563 1574 1575 1578 3756 3758 3758 3760 3760 3762 3764 3835 3836 3837 3837 3838 3839 3846", "B3LYP-D4_atoms_Å": "Y 0.000 0.000 0.000; F 1.574 -0.897 1.073; O -0.523 0.325 2.366; O 0.410 -2.038 -1.304; O -0.832 0.534 -2.216; O -2.155 1.192 0.146; O 1.953 0.597 -1.354; O -1.722 -1.628 0.429; O 0.568 2.312 0.350; H 0.250 0.211 2.941; H -0.948 1.148 2.654; H 0.119 -2.047 -2.230; H 1.330 -2.345 -1.321; H -0.469 0.132 -3.020; H -1.789 0.601 -2.353; H -2.761 0.943 0.862; H -2.110 2.162 0.174; H 2.706 -0.013 -1.299; H 1.831 0.771 -2.301; H -2.241 -1.580 1.248; H -1.485 -2.561 0.312; H 1.491 2.563 0.184; H 0.315 2.742 1.182", "forms_compared_with_outer_waters": {"about": "Each is from its own search, and as DFT left it. Their free energies are by ωB97M-V and the learned potential's vibrations, and are unsure by about 10 kJ/mol. ", "forms": [{"form": "[YF(H₂O)₇]²⁺", "spin": "singlet", "shape": "square antiprismatic", "donors": {"F": 1, "H₂O": 7}, "free_energy_kJ_per_mol": 0}, {"form": "[YF(H₂O)₈]²⁺", "spin": "singlet", "shape": "tricapped trigonal prismatic", "donors": {"F": 1, "H₂O": 8}, "free_energy_kJ_per_mol": 24}]}, "its_clusters_with_outer_waters": [{"hydrogen_bonds_given_to_the_outer_waters": 14, "hydrogen_bonds_taken_from_them": 7, "ωB97M-V_charge_on_them_e": 0.49, "B3LYP-D4_bonds_to_the_centre_Å": {"F": [2.216], "H₂O": [2.354, 2.409, 2.442, 2.454, 2.457, 2.471, 2.509]}, "ωB97M-V_chemical_potential_less_that_with_no_outer_waters_kJ_per_mol": -18.5}], "the_first_cluster's_B3LYP-D4_atoms_Å": "Y 0.000 0.000 0.000; F 1.650 -1.261 0.775; O 0.349 0.894 2.258; O -0.717 -2.105 -1.043; O -1.228 0.620 -2.052; O -1.902 1.422 0.572; O 1.525 -0.202 -1.982; O -1.299 -1.291 1.564; O 1.304 1.952 -0.168; H 1.177 0.587 2.696; H 0.363 1.873 2.285; H -0.596 -2.110 -2.017; H -0.195 -2.867 -0.683; H -1.006 0.025 -2.803; H -2.202 0.529 -1.918; H -2.233 1.296 1.491; H -1.838 2.395 0.400; H 2.401 -0.596 -1.745; H 1.718 0.670 -2.392; H -1.693 -0.710 2.254; H -2.077 -1.680 1.112; H 1.574 2.311 -1.043; H 1.124 2.702 0.445; O 1.783 2.460 -2.789; H 0.917 2.908 -2.934; H 2.465 3.017 -3.193; O 3.747 -1.348 -0.896; H 3.939 -2.251 -1.192; H 3.111 -1.448 -0.154; O -3.784 0.426 -1.134; H -3.330 0.906 -0.402; H -4.557 0.955 -1.382; O -3.409 -2.156 -0.200; H -3.669 -1.286 -0.579; H -2.550 -2.343 -0.635; O -0.821 3.278 -2.623; H -1.043 2.322 -2.499; H -1.357 3.579 -3.374; O 2.595 -0.435 3.138; H 3.441 0.024 3.030; H 2.418 -0.856 2.266; O -4.759 -1.383 2.250; H -4.328 -1.758 1.455; H -5.629 -1.084 1.944; O -2.890 0.486 2.944; H -3.671 -0.102 2.789; H -2.919 0.757 3.873; O -0.227 -1.398 -3.659; H -0.090 -1.691 -4.572; H 0.638 -1.075 -3.319; O -1.592 4.039 -0.096; H -2.361 4.627 -0.099; H -1.338 3.905 -1.044; O 0.402 3.667 1.735; H -0.337 4.000 1.174; H 0.847 4.445 2.101; O 0.985 -3.816 0.205; H 0.602 -4.289 0.960; H 1.337 -2.977 0.577"}], "run_times": ["a search by a learned potential (OrbMol-v2, with a cheap continuum), with single points by B3LYP-D4 in C-PCM water in PySCF, 3 runs (3 to 31 atoms): 18 to 427 s each on 8 vCPUs (AMD EPYC).", "relaxation of the likeliest forms by B3LYP-D4 in C-PCM water, in PySCF, 2 runs (26 to 28 atoms): 784 to 905 s each on 8 vCPUs (AMD EPYC).", "a search by a learned potential (OrbMol-v2, with a cheap continuum), with single points and forces by B3LYP-D4 in C-PCM water in PySCF, 2 runs (26 to 31 atoms): 241 to 444 s each on 8 vCPUs (AMD EPYC, Intel Xeon).", "relaxation of the likeliest forms by B3LYP-D4 in C-PCM water, in PySCF (3 atoms): 17 s on 4 vCPUs (AMD EPYC).", "vibrations by B3LYP-D4 in C-PCM water, in PySCF (3 atoms): 5 s on 4 vCPUs (AMD EPYC).", "def2-TZVPD single points in PySCF, in four functionals in SMD water, and in ωB97M-V also in C-PCM and a vacuum, 10 runs (1 to 28 atoms): 8 to 1,297 s each on 4 vCPUs (AMD EPYC, Intel Xeon).", "vibrations by B3LYP-D4 in C-PCM water, in PySCF, 5 runs (20 to 28 atoms): 343 to 738 s each on 16 vCPUs (AMD EPYC).", "a search of outer waters by a learned potential (OrbMol-v2, with a cheap continuum), 9 runs (37 to 64 atoms): 409 to 1,175 s each on 32 vCPUs (AMD EPYC, Intel Xeon).", "relaxation with outer waters by B3LYP-D4 in C-PCM water, in PySCF, 9 runs (37 to 64 atoms): 219 to 1,661 s each on 16 vCPUs (AMD EPYC).", "def2-TZVPD single points in PySCF, in three functionals in SMD water, 6 runs (59 to 64 atoms): 701 to 1,363 s each on 32 vCPUs (AMD EPYC, Intel Xeon).", "vibrations with outer waters by B3LYP-D4 in C-PCM water, in PySCF, 12 runs (37 to 61 atoms): 590 to 2,350 s each on 32 vCPUs (AMD EPYC, Intel Xeon).", "single point by B3LYP-D4 in C-PCM water, in PySCF (1 atoms): 10 s on 4 vCPUs (AMD EPYC).", "def2-TZVPD single points in PySCF, in three functionals in SMD water, 3 runs (37 atoms): 510 to 528 s each on 8 vCPUs (AMD EPYC)."]}